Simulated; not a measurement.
{"formula": "Sr3Pt3Ge", "space_group": "C2/m", "property": "electric field gradients and quadrupole couplings", "method": {"name": "r²SCAN", "program": "dft", "known_error": "These runs use's own PAW data, which differ from the ground state's."}, "notes": ["The gradients are for atoms at rest. Vzz is the tensor's principal value of largest size. A coupling is the size of eQVzz/h, for the isotope's tabulated quadrupole moment Q (Stone, IAEA, INDC(NDS)-0833, 2021). A site's number counts its element's sites in the structure's order.", "Spin–orbit coupling is left out, which can move the gradients at and beside Pt. In our tests it moved some heavy elements' by next to nothing, and Bi's in Bi₂Se₃ by over half."], "caution": "Some of these results are doubtful; see the notes after them.", "values": {"sites": {"Sr1": {"Vzz_1e21_V_per_m2": 5.82, "asymmetry": 0.38, "isotope": "87Sr", "quadrupole_coupling_size_MHz": 42.9, "highest_NQR_line_MHz": 7.07}, "Sr2": {"Vzz_1e21_V_per_m2": 2.79, "asymmetry": 0.9, "isotope": "87Sr", "quadrupole_coupling_size_MHz": 20.5, "highest_NQR_line_MHz": 3.19}, "Sr3": {"Vzz_1e21_V_per_m2": 1.72, "asymmetry": 0.05, "isotope": "87Sr", "quadrupole_coupling_size_MHz": 12.7, "highest_NQR_line_MHz": 2.12}, "Pt1": {"Vzz_1e21_V_per_m2": -13.5, "asymmetry": 0.35, "Vzz_axis": "along b"}, "Pt2": {"Vzz_1e21_V_per_m2": 18.8, "asymmetry": 0.78, "Vzz_axis": "along b"}, "Pt3": {"Vzz_1e21_V_per_m2": -21.2, "asymmetry": 0.98}, "Ge": {"Vzz_1e21_V_per_m2": 4.67, "asymmetry": 0.08, "isotope": "73Ge", "quadrupole_coupling_size_MHz": 22.1, "highest_NQR_line_MHz": 3.68}}}, "structure": {"cell": {"a": 11.029, "b": 4.452, "c": 15.228, "beta": 110.8}, "sites": [["Sr", "4i", 0.0243, 0, 0.3833], ["Sr", "4i", 0.1016, 0, 0.9245], ["Sr", "4i", 0.253, 0, 0.2274], ["Pt", "4i", 0.3455, 0, 0.457], ["Pt", "4i", 0.3911, 0, 0.9204], ["Pt", "4i", 0.4325, 0, 0.7549], ["Ge", "4i", 0.2598, 0, 0.596]], "relaxed_in": "r²SCAN", "starting_structure": "a calculated one from the Alexandria database"}, "ground_state": {"method": "r²SCAN", "program": "dft", "energy_above_hull_meV_per_atom": 68, "magnetic_order": "none"}, "notes_on_the_results": {"notes": ["By Löwdin's projections in the DFT code, Pt1's d orbitals hold 9.05 electrons, and dxy + dx²−y² − (dxz + dyz)/2 − dz² is +0.09, with z along the axis of Vzz; Pt2's d orbitals hold 9.18 electrons, and dxy + dx²−y² − (dxz + dyz)/2 − dz² is −0.05, with z along the axis of Vzz; Pt3's d orbitals hold 9.15 electrons, and dxy + dx²−y² − (dxz + dyz)/2 − dz² is +0.13, with z along the axis of Vzz. These counts move charge from anions to cations, so they compare only between sites with like neighbours, and to about 0.03 electron. A positive imbalance makes Vzz more positive, but uneven p orbitals, which aren't counted, often outweigh it.", "The gradient at Pt1, Pt2 and Pt3 is what is left of large parts that cancel.", "At Sr1, Sr2, Sr3 and Ge, a coarser mesh of k-points may change the gradient by up to a quarter, or by 0.04 × 10²¹ V/m² where it is small.", "We haven't compared a gradient at Pt1, Pt2 and Pt3 with measurement, so the known error doesn't cover it.", "Where the asymmetry is near 1, Vzz's sign and axis say little."]}, "run_times": {"this_property": ["r²SCAN single point with electric field gradients (14 atoms, 588 k-points): 2.9 min on 16 vCPUs (Intel Xeon).", "r²SCAN single point with electric field gradients on a coarser k-mesh as a check (14 atoms, 288 k-points): 75 s on 4 vCPUs (Intel Xeon).", "r²SCAN single point (14 atoms, 288 k-points): 17 s on 16 vCPUs (AMD EPYC).", "Together these used 56 vCPU-minutes."]}}